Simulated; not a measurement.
{"property": "hyperfine couplings of a paramagnetic defect, as ESR and ENDOR would see them", "host": "monoclinic HfO₂", "formula": "HfO2", "defect": "N on a site of O", "symbol": "N_O", "charge": 2, "spin_S": "1/2", "lies_on": "site 2 of O's 2 kinds (3 Hf at a mean 2.08 Å in the crystal)", "method": "Every coupling is calculated by DFT, and not measured, in the plane-wave PAW program VASP 6.6.1 (a patched build), with the tensors as in Szász, Hornos, Marsman and Gali (Phys. Rev. B 88, 075202). Each is under its method's name: the screened hybrid HSE06; DD-PBE0, an unscreened hybrid with a share of 1/ε∞ = 0.22 of exact exchange (with ε∞ from r²SCAN in our DFT code); the meta-GGA r²SCAN; or the GGA PBEsol. With less exact exchange a trapped carrier tends to spread further. The cell has 144 sites, on r²SCAN's lattice from our DFT code, with the Γ point alone, a cutoff of 400 eV and the PAW files Hf_sv, N and O. The starting structure and the spin came from an earlier search over sites, shapes and spins, in r²SCAN and HSE06 in our DFT code. HSE06 relaxed it at that spin, aiming at forces under 0.05 eV/Å. Each method was then made self-consistent at that one structure and spin, from HSE06's orbitals. The contact term includes VASP's perturbative term for the core's polarisation at N and O, which VASP finds with a GGA's potential in every method. It leaves out the frozen core's polarisation at Hf. No quadrupole coupling is given for Hf, as the field gradient there depends too much on the PAW file or on spin–orbit coupling. The calculation is scalar-relativistic, with no spin–orbit coupling, and so has no g shift and no orbital term. It has no vibrations either. Nuclear spins, moments and abundances are from EasySpin's table, after Stone (IAEA INDC(NDS)-0658 and 0650).", "lab_check": "For nuclei other than transition-metal guests' own, the method passed its check against 73 measured couplings of 45 centres: HSE06's median error in a coupling's size was 7%, with 65 within 30%. DD-PBE0's was 7%, r²SCAN's 10% and PBEsol's 19%. HSE06's median error in 16 measured quadrupole couplings' sizes was 8%, and 58 of 71 centres had the point group of their source's model. Signs weren't checked, and many of the measured values were read from abstracts or from others' tables. Another 8 measured centres have no finished calculation.", "known_error": "In tests in HSE06 on a few centres, the largest coupling of the atom with the most spin changed by up to 7% in a cell twice as large (5 centres, in SiC, AlN, Si₃N₄ and HfO₂), by up to 3% with a higher cutoff and finer grids (9 centres), and by under 1% when relaxed further (10). In the first two of those tests, weaker couplings changed by up to 11% and 6%. All of those were at the Γ point. For five more centres in smaller cells of InGaZnO₄, In₂O₃ and ZnO, three of them at a mean-value point, the higher cutoff and finer grids changed none by over 4%. In narrower gaps the spin reaches further, and the errors are larger: for Se⁺ in Si, in PBEsol, 512 sites on a mesh changed the nearest Si's coupling by about 20%, and a weaker one by over a factor of two. Each PAW file was tested on a few small radicals or free ions, against all-electron X2C in PySCF in the same functional, with the coupling's operator by our own code. Each isotope below has VASP's error in a for the worst test with s-like spin, and for the worst with pure p or d spin, whose a comes from polarisation alone, where there was such a test. Those errors are percentages of the all-electron HSE06 value, and a positive one lies on the side away from zero. With p or d spin, much of r²SCAN's and PBEsol's difference from HSE06 in a is this error in the core's treatment, so b and the atoms' spins compare the functionals more fairly. The field gradients weren't tested in that way. Quadrupole couplings of B, Zn, Ga, Ge and In may be somewhat off. Searching 61 defects again, with three times the random moves, found a lower state at 7 of their 183 stable charges (4%).", "definitions": "Couplings are for H = S·A·I, with the state's whole spin S, and include the sign of the isotope's magnetic moment. The isotropic part a is the contact term. The axial part b is half of the dipolar principal value of largest size, so an axial tensor has a + 2b along its axis and a − b across it. At g = 2, 28.0 MHz splits a line by 1 mT. Vzz is the electric field gradient's principal value of largest size, and η is |Vxx − Vyy|/|Vzz|. In the methods other than HSE06, b and Vzz are from the principal values whose axes lie nearest to HSE06's. An atom's spin is the net spin, in electrons, of all the space that is nearer to it than to any other atom, so a vacancy's is shared among its neighbours. The parts by angular momentum are those within its PAW sphere, which misses much of a diffuse orbital and can take in some of a neighbour's. Places are in Å from the defect's middle. They and the axes are in the Cartesian frame of the primitive cell below. A small v is a vacancy.", "structure_in_HSE06": {"in_words": "One N lies 0.89 Å from a 3-fold site of O, with 1 O at 1.39 Å and 2 Hf at 2.14 to 2.24 Å.", "atoms_as_element_x_y_z_spin": ["N 0.00 0.00 0.00 0.78", "O -0.16 -0.43 1.31 0.11", "Hf -1.34 -1.66 -0.20 -0.01", "Hf 1.83 1.18 -0.53 -0.01", "O 2.44 -0.35 0.80 0.01", "O 0.49 -2.55 0.12 0.03", "O 0.55 2.65 0.11 0.03", "O -2.17 -0.45 -1.80 0.00", "O -2.71 -0.38 0.84 0.00"]}, "spin_on_all_atoms_by_element": {"HSE06": {"Hf": 0.01, "N": 0.78, "O": 0.21}, "DD-PBE0": {"Hf": 0.01, "N": 0.78, "O": 0.21}, "r²SCAN": {"Hf": 0.01, "N": 0.77, "O": 0.23}, "PBEsol": {"Hf": 0.02, "N": 0.7, "O": 0.28}}, "isotopes": {"¹⁴N": {"I": "1", "γ/2π_MHz/T": 3.078, "Q_barn": 0.02044, "natural_abundance_percent": 99.632, "tests_on_radicals": {"with s-like spin": {"all_electron_a_in_HSE06_MHz": 127, "VASP's_error_percent": {"HSE06": 2, "r²SCAN": 13, "PBEsol": 5}}, "with pure p spin": {"all_electron_a_in_HSE06_MHz": 26.2, "VASP's_error_percent": {"HSE06": 6, "r²SCAN": 67, "PBEsol": 22}}, "VASP's_error_in_b_in_HSE06_percent": 3}}, "¹⁷O": {"I": "5/2", "γ/2π_MHz/T": -5.774, "Q_barn": -0.0256, "natural_abundance_percent": 0.038, "tests_on_radicals": {"with s-like spin": {"all_electron_a_in_HSE06_MHz": -275, "VASP's_error_percent": {"HSE06": 3, "r²SCAN": 15, "PBEsol": 6}}, "with pure p spin": {"all_electron_a_in_HSE06_MHz": -58.8, "VASP's_error_percent": {"HSE06": 5, "r²SCAN": 69, "PBEsol": 19}}, "VASP's_error_in_b_in_HSE06_percent": 2}}, "¹⁷⁷Hf": {"I": "7/2", "γ/2π_MHz/T": 1.728, "Q_barn": 3.37, "natural_abundance_percent": 18.6, "tests_on_radicals": {"with pure d spin": "none", "with s-like spin": {"all_electron_a_in_HSE06_MHz": 511, "VASP's_error_percent": {"HSE06": 10, "r²SCAN": 10, "PBEsol": 12}}, "VASP's_error_in_b_in_HSE06_percent": -7}}}, "about_the_shells": "No symmetry was imposed on the runs. The approximate point group has those of the crystal's operations that keep the nearby atoms within 0.07 Å (0.2 Å in a flexible network, if its bonds match), and the main spins and their couplings within 15%, in HSE06 or on a mesh if one was run. Spins and tensors are averaged over it, since the supercell and its k-point often have less symmetry than the defect. Where they split like nuclei by more than that, the group found is too low. A shell is the nuclei of one element that lie about as far from the defect's middle and whose principal values match within about 5% of the largest, by symmetry or by chance. Its values are their mean, and its place, neighbours and axis are those of one of them. Only the defect's own atoms, those with the most spin and the most strongly coupled are given, and none that lies nearly as close to the defect's image in the next cell. The values are for one frozen structure, whose spin can be gathered on fewer atoms than ESR finds. A real centre that hops or tunnels between like distortions shows their average, and one on another of the host's sites may differ.", "approximate_point_group": "C1", "shells": [{"nucleus": "¹⁴N", "count": 1, "role": "the defect's own and the one with the most spin in HSE06", "place_Å": "0.00 0.00 0.00", "neighbours": "1 O at 1.39 Å and 2 Hf at 2.14 to 2.24 Å", "spin_on_each_atom": {"HSE06": 0.784, "DD-PBE0": 0.777, "r²SCAN": 0.766, "PBEsol": 0.703}, "spin_in_its_sphere_in_HSE06": {"s": 0.022, "p": 0.524}, "isotropic_a_MHz": {"HSE06": 33.9, "DD-PBE0": 32.3, "r²SCAN": 59.0, "PBEsol": 22.2}, "core's_part_of_a_in_HSE06_MHz": -40.3, "axial_b_MHz": {"HSE06": 40.4, "DD-PBE0": 40.2, "r²SCAN": 40.6, "PBEsol": 35.8}, "principal_values_in_HSE06_MHz": [115, -7.7, -5.35], "axis_of_b_in_HSE06": "-0.62 0.77 0.14", "quadrupole_coupling_eQVzz/h_MHz": {"HSE06": -7.11, "DD-PBE0": -7.09, "r²SCAN": -7.1, "PBEsol": -6.59}, "η_in_HSE06": 0.52}, {"nucleus": "¹⁷O", "count": 1, "place_Å": "-0.16 -0.43 1.31", "from_the_nearest_atom_with_the_most_spin_Å": 1.39, "neighbours": "1 N at 1.39 Å and 3 Hf at 2.26 to 2.28 Å", "spin_on_each_atom": {"HSE06": 0.113, "DD-PBE0": 0.115, "r²SCAN": 0.116, "PBEsol": 0.129}, "spin_in_its_sphere_in_HSE06": {"s": 0.002, "p": 0.082}, "isotropic_a_MHz": {"HSE06": -12.8, "DD-PBE0": -12.1, "r²SCAN": -23.5, "PBEsol": -6.61}, "core's_part_of_a_in_HSE06_MHz": 15.4, "axial_b_MHz": {"HSE06": -21.4, "DD-PBE0": -21.6, "r²SCAN": -20.8, "PBEsol": -22.4}, "principal_values_in_HSE06_MHz": [-55.7, 10.4, 6.71], "axis_of_b_in_HSE06": "-0.58 0.80 0.14", "quadrupole_coupling_eQVzz/h_MHz": {"HSE06": -11.7, "DD-PBE0": -11.7, "r²SCAN": -11.7, "PBEsol": -10.8}, "η_in_HSE06": 0.48}, {"nucleus": "¹⁷⁷Hf", "count": 1, "place_Å": "1.37 -1.94 1.98", "from_the_nearest_atom_with_the_most_spin_Å": 3.09, "neighbours": "7 O at 2.03 to 2.26 Å", "spin_on_each_atom": {"HSE06": 0.01, "DD-PBE0": 0.01, "r²SCAN": 0.011, "PBEsol": 0.012}, "spin_in_its_sphere_in_HSE06": {"s": 0.001, "p": 0.001, "d": 0.007}, "isotropic_a_MHz": {"HSE06": 24.6, "DD-PBE0": 24.9, "r²SCAN": 25.5, "PBEsol": 27.0}, "axial_b_MHz": {"HSE06": 2.59, "DD-PBE0": 2.65, "r²SCAN": 2.54, "PBEsol": 3.07}, "principal_values_in_HSE06_MHz": [29.8, 22.2, 21.8], "axis_of_b_in_HSE06": "-0.67 0.70 -0.26"}, {"nucleus": "¹⁷⁷Hf", "count": 1, "place_Å": "-1.70 0.78 2.47", "from_the_nearest_atom_with_the_most_spin_Å": 3.1, "neighbours": "7 O at 2.05 to 2.27 Å", "spin_on_each_atom": {"HSE06": 0.005, "DD-PBE0": 0.005, "r²SCAN": 0.006, "PBEsol": 0.007}, "spin_in_its_sphere_in_HSE06": {"p": 0.001, "d": 0.004}, "isotropic_a_MHz": {"HSE06": 16.9, "DD-PBE0": 17.3, "r²SCAN": 18.1, "PBEsol": 19.6}, "axial_b_MHz": {"HSE06": 1.55, "DD-PBE0": 1.59, "r²SCAN": 1.51, "PBEsol": 1.9}, "principal_values_in_HSE06_MHz": [20.0, 15.3, 15.3], "axis_of_b_in_HSE06": "-0.58 0.67 0.47"}, {"nucleus": "¹⁷O", "count": 1, "place_Å": "0.55 2.65 0.11", "from_the_nearest_atom_with_the_most_spin_Å": 2.71, "neighbours": "3 Hf at 2.05 to 2.11 Å", "spin_on_each_atom": {"HSE06": 0.027, "DD-PBE0": 0.028, "r²SCAN": 0.031, "PBEsol": 0.04}, "spin_in_its_sphere_in_HSE06": {"s": 0.001, "p": 0.023}, "isotropic_a_MHz": {"HSE06": -8.76, "DD-PBE0": -8.6, "r²SCAN": -10.5, "PBEsol": -7.91}, "core's_part_of_a_in_HSE06_MHz": 3.78, "axial_b_MHz": {"HSE06": -4.8, "DD-PBE0": -4.92, "r²SCAN": -5.54, "PBEsol": -6.43}, "principal_values_in_HSE06_MHz": [-18.4, -3.99, -3.92], "axis_of_b_in_HSE06": "0.41 0.91 -0.07", "quadrupole_coupling_eQVzz/h_MHz": {"HSE06": -0.92, "DD-PBE0": -0.88, "r²SCAN": -0.76, "PBEsol": -0.71}, "η_in_HSE06": 0.43}, {"nucleus": "¹⁷⁷Hf", "count": 1, "place_Å": "1.83 1.18 -0.53", "from_the_nearest_atom_with_the_most_spin_Å": 2.24, "neighbours": "6 O at 2.05 to 2.23 Å and 1 N at 2.24 Å", "spin_on_each_atom": {"HSE06": -0.005, "DD-PBE0": -0.005, "r²SCAN": -0.006, "PBEsol": -0.003}, "spin_in_its_sphere_in_HSE06": {"p": -0.001, "d": -0.006}, "isotropic_a_MHz": {"HSE06": -15.8, "DD-PBE0": -15.4, "r²SCAN": -18.2, "PBEsol": -13.3}, "axial_b_MHz": {"HSE06": -0.85, "DD-PBE0": -0.83, "r²SCAN": -0.92, "PBEsol": -0.67}, "principal_values_in_HSE06_MHz": [-17.5, -15.3, -14.6], "axis_of_b_in_HSE06": "0.85 0.27 -0.45"}, {"nucleus": "¹⁷O", "count": 1, "place_Å": "0.49 -2.55 0.12", "from_the_nearest_atom_with_the_most_spin_Å": 2.6, "neighbours": "3 Hf at 2.06 to 2.15 Å", "spin_on_each_atom": {"HSE06": 0.033, "DD-PBE0": 0.034, "r²SCAN": 0.037, "PBEsol": 0.046}, "spin_in_its_sphere_in_HSE06": {"s": 0.001, "p": 0.026}, "isotropic_a_MHz": {"HSE06": -6.0, "DD-PBE0": -5.8, "r²SCAN": -8.42, "PBEsol": -4.6}, "core's_part_of_a_in_HSE06_MHz": 4.4, "axial_b_MHz": {"HSE06": -5.47, "DD-PBE0": -5.58, "r²SCAN": -6.17, "PBEsol": -7.02}, "principal_values_in_HSE06_MHz": [-16.9, -0.74, -0.33], "axis_of_b_in_HSE06": "0.27 0.82 -0.51", "quadrupole_coupling_eQVzz/h_MHz": {"HSE06": 0.81, "DD-PBE0": 0.77, "r²SCAN": 0.64, "PBEsol": 0.61}, "η_in_HSE06": 0.95}, {"nucleus": "¹⁷⁷Hf", "count": 1, "place_Å": "-1.34 -1.66 -0.20", "from_the_nearest_atom_with_the_most_spin_Å": 2.14, "neighbours": "6 O at 2.03 to 2.28 Å and 1 N at 2.14 Å", "spin_on_each_atom": {"HSE06": -0.005, "DD-PBE0": -0.005, "r²SCAN": -0.007, "PBEsol": -0.003}, "spin_in_its_sphere_in_HSE06": {"d": -0.008}, "isotropic_a_MHz": {"HSE06": -10.0, "DD-PBE0": -9.69, "r²SCAN": -11.4, "PBEsol": -7.27}, "axial_b_MHz": {"HSE06": 0.9, "DD-PBE0": 0.9, "r²SCAN": 0.86, "PBEsol": 0.95}, "principal_values_in_HSE06_MHz": [-11.5, -10.4, -8.24], "axis_of_b_in_HSE06": "0.78 -0.13 -0.61"}], "agreement_between_methods": {"about": "Each is against HSE06. The overlap is 1 − Σ|s − s′|/Σ(|s| + |s′|) over all atoms, and is 1 where their spins are the same. The counts and the mean are over the shells above that have a principal value of 5 MHz or more in HSE06, and the mean is of the changes' sizes, in the principal value whose axis lies nearest to that of HSE06's largest. DD-PBE0 has nearly HSE06's share of exact exchange in this host, so their agreement is little test.", "DD-PBE0": {"overlap_of_the_atoms'_spins": 0.99, "shells_with_the_same_sign_of_a": "8 of 8", "same_strongest_shell": true, "mean_change_in_the_largest_principal_value_percent": 2}, "r²SCAN": {"overlap_of_the_atoms'_spins": 0.98, "shells_with_the_same_sign_of_a": "8 of 8", "same_strongest_shell": true, "mean_change_in_the_largest_principal_value_percent": 14}, "PBEsol": {"overlap_of_the_atoms'_spins": 0.92, "shells_with_the_same_sign_of_a": "8 of 8", "same_strongest_shell": true, "mean_change_in_the_largest_principal_value_percent": 15}}, "host_crystal": {"space_group": "P2_1/c", "primitive_cell_Å": ["5.1136 0.0000 -0.0068", "0.0000 5.1816 0.0000", "-0.8647 0.0000 5.2237"], "supercell_matrix": [[-1, 2, -1], [1, 2, 1], [2, -1, -1]], "nearest_image_Å": 12.4}, "run_times": ["a rough start in PBEsol or PBEsol+U, an HSE06 relaxation, and the couplings in HSE06 and then in the three other methods, in VASP (144 atoms): 9,009 s on 16 vCPUs (AMD EPYC)."]}